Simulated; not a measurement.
{"formula": "Ca2Au6Zn3", "space_group": "R-3c", "property": "relaxed structure and formation energy", "method": {"name": "r²SCAN", "program": "dft", "known_error": "On alloys and other crystals with few anions or none in our tests, it missed measured formation enthalpies by 0.05 eV per atom and volumes by 1.5% on average. Its competing phases and elements may have used any of our builds. Put on one zero, their energies agreed within 0.13 meV per atom in nine of ten, but about one magnetic run in fifty ended in another state."}, "notes": ["A learned potential took the relaxation's first steps, and DFT finished it. No distortion of lower symmetry was looked for, except any that an order of spins or orbitals brings, so the crystal may be unstable against one.", "The values with spin–orbit coupling rest on a further run, with no atom moved. All the others leave it out.", "The hull is built from a list of measured and predicted phases of these elements, in the same method. Most of those were relaxed by a learned potential and then loosely by DFT, which in a few left the potential's cell as it was.", "In our tests the cohesive energies of 22 transition metals missed by 0.4 eV per atom on average, and a compound carries its elements' errors in proportion.", "The states at the Fermi level are averaged over about 0.1 eV.", "The formation energy is relative to fcc Ca, fcc Au and hcp Zn.", "Our list of phases has no other structure of this formula, so none was compared."], "structure": {"cell": {"a": 8.263, "c": 21.841}, "sites": [["Ca", "12c", 0, 0, 0.0916], ["Au", "36f", 0.0118, 0.3671, 0.3505], ["Zn", "18e", 0.1926, 0, 0.25]], "relaxed_in": "r²SCAN", "before_relaxation": {"source": "a guess, made by putting other elements into another crystal's structure, and relaxing or resizing it with learned potentials", "space_group": "R-3c", "cell": {"a": 8.318, "c": 21.669}, "sites": [["Ca", "12c", 0, 0, 0.0922], ["Au", "36f", 0.0117, 0.3684, 0.3495], ["Zn", "18e", 0.19, 0, 0.25]]}}, "values": {"formation_energy_eV_per_atom": -0.567, "energy_above_hull_meV_per_atom": 0, "cohesive_energy_eV_per_atom": 3.21, "band_gap_eV": 0.0, "states_at_fermi_level_per_eV_per_atom": 0.32, "unenhanced_sommerfeld_coefficient_mJ_per_K2_per_mol_of_atoms": 0.75, "density_g_per_cm3": 11.25, "volume_Å3_per_atom": 19.57, "magnetic_order": "none", "formation_energy_with_spin_orbit_eV_per_atom": -0.577, "band_gap_with_spin_orbit_eV": 0.0, "states_at_fermi_level_with_spin_orbit_per_eV_per_atom": 0.32, "dimensions_of_bonding": 3, "is_polar": false, "nearest_neighbours_Å": {"Au–Zn": 2.59, "Ca–Au": 3.17}, "neighbours": {"Ca": "12 Au at 3.17 to 3.61 Å, 6 Zn (3 at 3.49 and 3 at 3.81 Å) and 1 Ca at 4.00 Å", "Au": "3 Zn (1 at 2.59, 1 at 2.60 and 1 at 2.75 Å), 4 Au (2 at 2.82, 1 at 2.91 and 1 at 2.97 Å) and 4 Ca at 3.17 to 3.61 Å", "Zn": "6 Au (2 at 2.59, 2 at 2.60 and 2 at 2.75 Å), 2 Zn at 2.76 Å and 2 Ca at 3.49 Å"}, "lowest_mixture_of_other_formulas": [{"formula": "CaAu4Zn2", "space_group": "I4/mmm", "share_of_atoms": 0.636, "formation_energy_eV_per_atom": -0.497, "structure_is_by_analogy": true}, {"formula": "CaAu2Zn", "space_group": "Pnma", "share_of_atoms": 0.364, "formation_energy_eV_per_atom": -0.64, "structure_is_from": "OQMD"}], "energy_above_that_mixture_meV_per_atom": -18}, "notes_on_the_results": {"notes": ["The relaxed crystal is itself among the listed phases, one built by analogy with a form of Sr₂Au₆Zn₃.", "No lower state came from starting with parallel spins."]}, "run_times": {"relaxation_and_ground_state": ["The learned potential PET-MAD, first guess at the structure, which DFT may not use (22 atoms): 12 s on 4 vCPUs (Intel Xeon).", "r²SCAN single point, 2 runs (22 atoms): 25 s (3×3×3 k-mesh, spin-polarised) and 40 s (108 k-points, light settings) on 4 vCPUs (Intel Xeon).", "r²SCAN single point, 3 runs (22 atoms): from 18 s (108 k-points, spin-polarised, light settings) to 24 s (6×6×6 k-mesh) on 16 vCPUs (Intel Xeon), summing to 63 s.", "r²SCAN relaxation (22 atoms, 108 k-points, 5 steps): 20 s on 16 vCPUs (Intel Xeon).", "r²SCAN single point with band energies (22 atoms, 5×5×5 k-mesh, bands at 65 k-points): 40 s on 16 vCPUs (Intel Xeon).", "r²SCAN single point with density of states (22 atoms, 4×4×4 k-mesh, 8×8×8 k-mesh for the density of states): 38 s on 16 vCPUs (Intel Xeon).", "r²SCAN+SOC single point with density of states (22 atoms, 4×4×4 k-mesh, 8×8×8 k-mesh for the density of states): 90 s on 16 vCPUs (Intel Xeon).", "Together these used 72 vCPU-minutes."]}}